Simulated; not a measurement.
{"formula": "FeIn3", "space_group": "P4_2/mnm", "property": "band gap", "method": {"name": "HSE06, without phonons or spin–orbit coupling", "program": "dft", "known_error": "In our tests HSE06 closed several narrow gaps, of up to 0.3 eV, and an optical one of 0.75 eV. A zero can also be false where the real crystal has a lower symmetry."}, "notes": ["The remaining notes are on the crystal's structure and ground state.", "r²SCAN puts the magnetic metals Cr, Fe and Co too low in energy beside many of their compounds, so one that has been made can seem unstable, most of all where that element is among its competing phases.", "r²SCAN can give a metal moments that are too large, or that the real one lacks, and can choose the wrong order."], "values": {"band_gap_eV": 0.0}, "structure": {"cell": {"a": 6.753, "c": 7.652}, "sites": [["Fe", "4f", 0.1298, 0.1298, 0], ["In", "4c", 0, 0.5, 0], ["In", "8j", 0.3339, 0.3339, 0.2529]], "relaxed_in": "r²SCAN", "starting_structure": "a calculated one from the Open Quantum Materials Database"}, "ground_state": {"method": "r²SCAN", "program": "dft", "energy_above_hull_meV_per_atom": 69, "band_gap_eV": 0.0, "magnetic_order": "ferromagnetic"}, "notes_on_the_results": {"notes": ["Neither spin has a gap at the Fermi level in HSE06."]}, "run_times": {"this_property": ["HSE06 single point with band energies (16 atoms, 54 k-points, bands at 12 k-points, spin-polarised): 1.7 min on 16 vCPUs (AMD EPYC).", "HSE06 single point (16 atoms, 54 k-points, spin-polarised): 90 s on 16 vCPUs (Intel Xeon).", "Together these used 51 vCPU-minutes."]}}